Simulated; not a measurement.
{"formula": "NaLi2Ni(CO3)(PO4)", "space_group": "P2_1", "property": "magnetic ground state among collinear orders", "method": {"name": "r²SCAN+U (U = 2.4 eV on Ni)", "program": "dft", "known_error": "On oxides and halides with a U in our tests, it told rightly whether a magnet has a net moment or is an antiferromagnet in 158 of 184, missed measured ordered moments by 0.3 μB on average, and gave an order to 10 of 11 that really have none. Its competing phases and elements may have used any of our builds. Put on one zero, their energies agreed within 0.13 meV per atom in nine of ten, but about one magnetic run in fifty ended in another state."}, "notes": ["The moments are spins alone, and a site's is that within a sphere whose radius is about 0.4 of its atom's shortest bond.", "A label such as O1 counts that element's sites, in the structure's order.", "In our tests on oxides of divalent Mn or Ni, the gap in r²SCAN with a U was mostly too narrow, by up to 1.8 eV."], "caution": "Some of these results are doubtful; see the notes after them.", "values": {"magnetic_order": "antiferromagnetic", "kind_of_order_is_decided_in_this_method": true, "net_moment_μB_per_formula_unit": 0.0, "site_moments_μB": {"Ni": [1.71, -1.71], "O1": [0.03, -0.03], "O2": [0.03, -0.03]}, "list_of_orders": [{"order": "the ground state's order (spins opposed in half of the Ni–Ni pairs at 4.85 Å, none at 4.99 Å, half at 5.01 Å and half at 6.65 Å)", "energy_meV_per_magnetic_atom": -3.7}, {"order": "spins opposed in half of the Ni–Ni pairs at 4.85 Å, all at 4.99 Å, half at 5.01 Å and half at 6.65 Å", "energy_meV_per_magnetic_atom": -3.7}, {"order": "spins opposed in all of the Ni–Ni pairs at 4.85 Å, all at 4.99 Å, none at 5.01 Å and all at 6.65 Å", "energy_meV_per_magnetic_atom": 0.0}, {"order": "spins opposed in all of the Ni–Ni pairs at 4.85 Å, all at 4.99 Å, none at 5.01 Å and none at 6.65 Å", "energy_meV_per_magnetic_atom": 0.0}, {"order": "parallel spins", "energy_meV_per_magnetic_atom": 0}]}, "structure": {"cell": {"a": 4.985, "b": 6.482, "c": 8.37, "beta": 95.05}, "sites": [["Na", "2a", 0.23, 0, 0.267], ["Li", "2a", 0.237, 0.5248, 0.2764], ["Li", "2a", 0.2897, 0.2501, 0.8977], ["Ni", "2a", 0.2898, 0.7695, 0.6651], ["C", "2a", 0.1854, 0.7586, 0.9533], ["P", "2a", 0.2275, 0.2649, 0.5888], ["O", "2a", 0.0094, 0.7827, 0.8316], ["O", "2a", 0.0817, 0.7414, 0.4431], ["O", "2a", 0.1084, 0.7338, 0.0937], ["O", "2a", 0.2945, 0.4533, 0.6984], ["O", "2a", 0.3429, 0.0822, 0.6923], ["O", "2a", 0.3494, 0.28, 0.4282], ["O", "2a", 0.4353, 0.7597, 0.9257]], "relaxed_in": "r²SCAN+U (U = 2.4 eV on Ni)", "starting_structure": "a calculated one from the Materials Project"}, "ground_state": {"method": "r²SCAN+U", "program": "dft", "energy_above_hull_meV_per_atom": 34}, "notes_on_the_results": {"notes": ["By their coarse meshes of k-points, the list's energies can be several meV off.", "Spins are opposed in half of the Ni–Ni pairs at 4.85 Å and in none at 4.99 Å.", "This is the lowest state found from 11 collinear starts. The list's distances and energies, per Ni, are from rougher runs with fewer k-points, on the structure relaxed from parallel spins. With the full k-points, and relaxed only where that promised a gain, this state lies 3.7 meV per Ni below parallel spins. Relaxing this order promised next to no gain, so its structure is the one to which the parallel start relaxed. The list leaves out further states, from 0.0 up."]}}